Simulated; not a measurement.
{"formula": "NbNi12Ga3", "space_group": "P4/mmm", "property": "magnetic ground state among collinear orders", "method": {"name": "r²SCAN", "program": "dft", "known_error": "On metals of V to Ni other than oxides and halides in our tests, it told rightly whether a magnet has a net moment or is an antiferromagnet in 82 of 96, made strong magnets' net moments 14% too large on average, and gave moments to 13 of 22 that have no magnetic order. Its competing phases and elements may have used any of our builds. Put on one zero, their energies agreed within 0.13 meV per atom in nine of ten, but about one magnetic run in fifty ended in another state."}, "notes": ["The moments are spins alone, and a site's is that within a sphere whose radius is about 0.4 of its atom's shortest bond.", "A label such as Ni2 counts that element's sites, in the structure's order.", "Moments that are too large can reverse the polarisation's sign, as they do in iron.", "In our tests r²SCAN made most magnetic metals' net moments too large, a few by over half. A weak moment can be several times too large, and even a large one may not be real."], "caution": "Some of these results are doubtful; see the notes after them.", "structure": {"cell": {"a": 3.576, "c": 14.137}, "sites": [["Nb", "1a", 0, 0, 0], ["Ni", "1c", 0.5, 0.5, 0], ["Ni", "1d", 0.5, 0.5, 0.5], ["Ni", "2h", 0.5, 0.5, 0.2529], ["Ni", "4i", 0, 0.5, 0.1287], ["Ni", "4i", 0, 0.5, 0.3768], ["Ga", "1b", 0, 0, 0.5], ["Ga", "2g", 0, 0, 0.2551]], "relaxed_in": "r²SCAN", "starting_structure": "a calculated one from the Materials Project"}, "values": {"magnetic_order": "ferromagnetic", "kind_of_order_is_decided_in_this_method": false, "net_moment_μB_per_formula_unit": 1.79, "magnetisation_T": 0.12, "site_moments_μB": {"Ni2": 0.43, "Ni3": 0.17, "Ni4": 0.04, "Ni5": 0.32}, "spin_polarisation_at_fermi_level_percent": -66, "list_of_orders": [{"order": "parallel spins", "energy_meV_per_magnetic_atom": 0}, {"order": "spins opposed in none of the Ni5–Ni5 pairs at 3.48 Å, none of the Ni2–Ni2 pairs at 3.58 Å and 1/5 of the Ni3–Ni3 pairs at 7.15 Å", "energy_meV_per_magnetic_atom": 0.6}, {"order": "spins opposed in all of the Ni5–Ni5 pairs at 3.48 Å and 1/5 of the Ni3–Ni3 pairs at 7.15 Å (0.2 μB on only 6/7 of the Ni)", "energy_meV_per_magnetic_atom": 18.9}]}, "ground_state": {"method": "r²SCAN", "program": "dft", "energy_above_hull_meV_per_atom": 0}, "notes_on_the_results": {"notes": ["By their coarse meshes of k-points, the list's energies can be several meV off.", "The polarisation is averaged over about 0.1 eV, and is negative since it favours the minority spin.", "The magnetic order is undecided, since the lowest states are too close to rank with confidence. One of them has opposed spins and no net moment, and the values are for another. DFT often gives a metal weak moments that the real one lacks, so this one's may not be real.", "This is the lowest state found from 40 collinear starts. The list's distances and energies, per magnetic atom, are from rougher runs with fewer k-points, on the structure relaxed from parallel spins. With the full k-points, and relaxed only where that promised a gain, the best other state lies 0.3 meV per magnetic atom higher. The list leaves out further states, from +23 up. The atoms that count as magnetic here are 5/12 of the Ni."]}}